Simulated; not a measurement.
{"formula": "CaSeBr", "space_group": "C2/m", "property": "Bader charges", "method": {"name": "r²SCAN+rVV10, with Bader's analysis of the density", "program": "our DFT code", "known_error": "In our tests on over 100 crystals, our DFT code's and VASP's mean charges of an element differed by 0.01 e in the median, and by about 0.3 e at most, in perchlorates, where our DFT code's match a calculation with all the electrons."}, "notes": ["A Bader charge is not an oxidation state: in a salt it's usually smaller, and in an alloy it also counts how the atoms share the space.", "Our own script averages the atoms' charges, and gives any maximum of the density on a bond between two like atoms of a non-metal or metalloid to those atoms.", "The remaining notes are on the crystal's structure and ground state.", "The gap in r²SCAN+rVV10 is typically 20 to 30% too narrow, by our tests."], "values": {"mean_charges_e": {"Ca": 1.53, "Se": -0.73, "Br": -0.8}, "mean_basin_volumes_Å3": {"Ca": 13.5, "Se": 33.3, "Br": 34.5}}, "structure": {"cell": {"a": 7.079, "b": 13.723, "c": 4.123, "beta": 125.66}, "sites": [["Ca", "4g", 0, 0.1378, 0], ["Se", "4i", 0.2092, 0, 0.7298], ["Br", "4h", 0, 0.2894, 0.5]], "relaxed_in": "r²SCAN+rVV10", "starting_structure": "a calculated one from the Alexandria database"}, "ground_state": {"method": "r²SCAN+rVV10", "program": "our DFT code", "energy_above_hull_meV_per_atom": 31, "magnetic_order": "none"}, "run_times": {"this_property": ["Our DFT code, r²SCAN+rVV10 single point with Bader charges (6 atoms, 240 k-points): 28 s on 4 vCPUs (Intel Xeon)."]}}